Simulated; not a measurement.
{"formula": "Sr3Au8Ga3", "space_group": "C2/m", "property": "Bader charges", "method": {"name": "r²SCAN, with Bader's analysis of the density", "program": "our DFT code", "known_error": "In our tests on over 100 crystals, our DFT code's and VASP's mean charges of an element differed by 0.01 e in the median, and by about 0.3 e at most, in perchlorates, where our DFT code's match a calculation with all the electrons."}, "notes": ["Sites are numbered by element in the order of the structure's list, and are given only where an element's atoms differ by 0.05 e or more.", "A Bader charge is not an oxidation state: in a salt it's usually smaller, and in an alloy it also counts how the atoms share the space.", "Our own script averages the atoms' charges, and gives any maximum of the density on a bond between two like atoms of a non-metal or metalloid to those atoms.", "Electrons between the atoms, as in an electride, count as an atom's unless the density has a maximum there.", "The values leave out spin–orbit coupling."], "values": {"mean_charges_e": {"Sr": 1.46, "Au": -0.73, "Ga": 0.5}, "charges_of_unlike_sites_e": {"Au1": -0.71, "Au2": -0.89, "Au3": -0.81, "Au4": -0.53, "Ga1": 0.58, "Ga2": 0.47}, "mean_basin_volumes_Å3": {"Sr": 18.0, "Au": 25.4, "Ga": 15.4}}, "structure": {"cell": {"a": 16.811, "b": 4.596, "c": 9.197, "beta": 121.48}, "sites": [["Sr", "2a", 0, 0, 0], ["Sr", "4i", 0.2936, 0, 0.3304], ["Au", "4i", 0.1134, 0, 0.3931], ["Au", "4i", 0.1403, 0, 0.8452], ["Au", "4i", 0.3567, 0, 0.7492], ["Au", "4i", 0.4849, 0, 0.307], ["Ga", "2c", 0, 0, 0.5], ["Ga", "4i", 0.3256, 0, 0.9929]], "relaxed_in": "r²SCAN", "starting_structure": "a calculated one from the Alexandria database"}, "ground_state": {"method": "r²SCAN", "program": "our DFT code", "energy_above_hull_meV_per_atom": 24, "magnetic_order": "none"}, "run_times": {"this_property": ["Our DFT code, r²SCAN single point with Bader charges (14 atoms, 324 k-points): 48 s on 16 vCPUs (Intel Xeon)."]}}